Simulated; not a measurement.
{"material": "amorphous Si₆₈P₂₀K₁₂ oxide", "family": "silicate glasses and oxynitrides", "design": {"base": "Si", "second": "P", "second_percent": 20, "third": "K", "third_percent": 12, "fourth": null, "fourth_percent": 0, "nitrogen": 0}, "nominal_atomic_percent": {"K": 4.11, "O": 65.75, "P": 6.85, "Si": 23.29}, "method": "One cell of this glass, which learned potentials quenched from the melt and DFT then relaxed. One cell's values scatter about the glass's. Springs kept the hot anions from pairing. So fast a quench leaves more disorder than a real glass has, and the composition may really crystallise or unmix. VASP then calculated the cells in r²SCAN+rVV10 at one k-point, without spin. A learned potential proposes how the ions follow a strain or a field, and directions in which it slides are pinned. That can leave one cell's modulus a fifth too high. The moduli are Voigt's averages, an upper bound. Neighbours are counted within 1.32 times the cation's usual distance to its three nearest anions, and their means are over the cations. The mean bond length averages each kind of bond's median. The formation energy is from the elements' crystals and molecules, with no correction. The electrons' responses are plain r²SCAN's. The spectrum is of independent electrons on a finer mesh, with the empty bands raised by HSE06's shift. Tauc's line is fitted where α is 30,000 to 200,000 per cm, and no gap is given where it ends well below the cells' lowest transitions. The index is at 633 nm, from ε∞ in a finite field, with that spectrum's dispersion.", "check_against_measurements": {"summary": "Against measurements on dense films and bulk glasses of oxides and oxynitrides, this method's mean error, and its root-mean-square error in a change, were: density 1% low and 5% (45 cases); Young's modulus 18% low and 21% (29 cases); index 1% high and 3% (34 cases); dielectric constant κ 3% low and 37% (76 cases); Tauc gap 13% low and 23% (31 cases, and 1 with no value). Over amorphous materials of all sorts, they were 1% high and 2% for 50 bond lengths, and 1% high and 13% for 53 coordination numbers. No formation energy or thermal conductivity was compared.", "properties": {"density": {"bar": "met", "least_change_taken_as_resolved": "12%"}, "Young's modulus": {"bar": "missed, with an error in a change of 21% (23% among films), against a bar of 11% and 64% for predicting no change", "least_change_taken_as_resolved": "26%"}, "refractive index": {"bar": "missed, with an error in a change of 4.1% among films, against a bar of 3.5% and 19% for predicting no change", "least_change_taken_as_resolved": "7%"}, "dielectric constant κ": {"bar": "missed, with an error in a change of 37% (45% among films), against a bar of 15% and 90% for predicting no change", "least_change_taken_as_resolved": "57%"}, "Tauc gap": {"bar": "missed, with an error in a change of 23%, against a bar of 9% and 39% for predicting no change", "least_change_taken_as_resolved": "26%"}, "mean bond length": {"bar": "missed, with an error in a change of 2.7% among films, against a bar of 2% and 22% for predicting no change", "least_change_taken_as_resolved": "4%"}, "mean coordination number": {"bar": "missed, with an error in a change of 13% (15% among films), against a bar of 10% and 69% for predicting no change", "least_change_taken_as_resolved": "17%"}}}, "atoms_in_the_cell": {"K": 3, "O": 65, "P": 7, "Si": 23}, "density_g_per_cm3": 2.233, "youngs_modulus_gpa": 42.9, "mean_coordination": 4.303, "mean_bond_length_angstrom": 1.801, "formation_energy_ev_per_atom": -2.776, "bulk_modulus_gpa": 22.229, "shear_modulus_gpa": 18.204, "failures": [], "structure_from_the_learned_potential": {"cubic_cell_side_angstrom": 11.421, "positions_angstrom": {"K": [[9.597, 0.013, 5.836], [6.373, 2.726, 11.305], [0.145, 2.338, 9.125]], "O": [[6.532, 4.394, 5.578], [2.861, 2.434, 2.861], [3.708, 10.908, 10.494], [4.598, 3.172, 7.977], [2.256, 0.561, 8.55], [4.68, 7.11, 2.164], [5.768, 4.958, 3.132], [4.019, 0.523, 1.501], [8.386, 10.176, 10.694], [9.725, 6.587, 10.743], [7.348, 6.932, 5.765], [4.842, 0.565, 8.303], [7.917, 9.032, 4.286], [2.382, 3.845, 9.07], [0.545, 6.372, 5.388], [9.503, 5.15, 5.793], [2.924, 8.876, 3.08], [1.556, 9.187, 8.337], [2.088, 11.383, 3.273], [3.805, 2.083, 10.142], [9.843, 0.535, 9.624], [7.427, 5.3, 7.918], [7.49, 9.972, 1.834], [10.51, 4.274, 0.139], [9.334, 0.398, 3.276], [2.662, 5.3, 6.42], [10.521, 9.532, 9.523], [0.882, 8.867, 5.84], [6.105, 11.303, 0.055], [9.598, 4.087, 8.106], [5.861, 1.546, 6.093], [10.552, 8.469, 0.883], [8.291, 0.9, 0.987], [0.444, 6.179, 0.891], [0.64, 7.635, 10.177], [4.694, 4.415, 10.17], [1.106, 3.912, 1.691], [3.195, 5.025, 2.651], [8.606, 6.707, 3.405], [8.226, 4.453, 10.108], [3.241, 1.551, 6.478], [8.562, 10.269, 8.134], [1.389, 9.945, 1.121], [10.482, 5.013, 2.587], [6.223, 2.468, 3.711], [4.481, 9.373, 0.971], [10.36, 2.168, 1.687], [0.216, 4.117, 6.712], [11.064, 7.544, 7.703], [8.18, 4.079, 3.477], [9.846, 7.968, 5.417], [9.71, 2.577, 6.074], [0.799, 0.747, 6.514], [1.436, 4.103, 4.376], [5.155, 6.147, 6.984], [2.807, 10.554, 6.533], [0.172, 9.543, 3.111], [3.232, 7.917, 6.66], [7.371, 2.785, 8.48], [8.32, 5.293, 1.165], [6.869, 11.364, 4.178], [4.388, 0.681, 4.098], [4.147, 6.486, 4.624], [5.49, 9.322, 3.396], [10.382, 11.098, 1.125]], "P": [[3.802, 3.554, 9.367], [8.092, 4.048, 8.568], [11.349, 4.787, 1.338], [9.28, 10.605, 9.382], [2.171, 0.521, 6.956], [9.646, 0.903, 1.921], [10.044, 3.948, 6.474]], "Si": [[11.205, 9.797, 1.509], [6.679, 3.967, 4.033], [7.631, 10.905, 0.504], [4.742, 1.76, 7.208], [1.734, 9.905, 2.744], [9.131, 5.178, 11.204], [5.865, 1.129, 4.531], [11.055, 7.289, 11.357], [4.403, 8.669, 2.417], [0.184, 8.522, 8.892], [4.454, 5.882, 3.164], [3.781, 6.461, 6.203], [2.168, 3.85, 2.978], [11.245, 7.638, 6.081], [3.337, 0.906, 2.918], [6.647, 5.703, 6.532], [1.225, 4.96, 5.748], [8.437, 7.591, 4.765], [6.989, 9.956, 3.383], [3.661, 0.644, 9.409], [4.586, 10.872, 0.423], [2.143, 9.088, 6.83], [8.851, 5.298, 2.716]]}}, "structure_relaxed_by_dft": {"cubic_cell_side_angstrom": 11.453, "positions_angstrom": {"K": [[9.669, 0.02, 5.853], [6.41, 2.737, 11.304], [0.17, 2.346, 9.098]], "O": [[6.541, 4.394, 5.599], [2.827, 2.426, 2.883], [3.721, 10.965, 10.537], [4.631, 3.164, 7.962], [2.29, 0.547, 8.558], [4.67, 7.117, 2.158], [5.788, 4.982, 3.158], [4.016, 0.527, 1.517], [8.426, 10.236, 10.726], [9.743, 6.631, 10.806], [7.358, 6.934, 5.777], [4.872, 0.554, 8.329], [7.93, 9.033, 4.284], [2.435, 3.881, 9.044], [0.531, 6.396, 5.41], [9.524, 5.153, 5.804], [2.927, 8.882, 3.091], [1.55, 9.208, 8.361], [2.103, 11.394, 3.31], [3.827, 2.105, 10.134], [9.918, 0.517, 9.64], [7.434, 5.303, 7.93], [7.515, 9.995, 1.836], [10.539, 4.316, 0.148], [9.354, 0.454, 3.291], [2.661, 5.303, 6.407], [10.551, 9.539, 9.567], [0.859, 8.897, 5.864], [6.119, 11.34, 0.08], [9.616, 4.115, 8.119], [5.898, 1.518, 6.099], [10.595, 8.533, 0.876], [8.312, 0.903, 1.001], [0.413, 6.219, 0.932], [0.64, 7.637, 10.212], [4.759, 4.418, 10.138], [1.096, 3.949, 1.696], [3.214, 5.007, 2.67], [8.635, 6.705, 3.432], [8.271, 4.51, 10.12], [3.279, 1.518, 6.49], [8.611, 10.29, 8.17], [1.401, 9.999, 1.14], [10.5, 5.011, 2.603], [6.227, 2.475, 3.727], [4.483, 9.414, 0.989], [10.357, 2.209, 1.679], [0.202, 4.136, 6.726], [11.097, 7.56, 7.733], [8.197, 4.073, 3.495], [9.852, 7.978, 5.454], [9.735, 2.589, 6.109], [0.829, 0.76, 6.533], [1.405, 4.129, 4.373], [5.151, 6.158, 6.992], [2.805, 10.565, 6.546], [0.174, 9.563, 3.126], [3.211, 7.924, 6.662], [7.409, 2.803, 8.543], [8.346, 5.298, 1.182], [6.877, 11.381, 4.157], [4.402, 0.69, 4.104], [4.153, 6.508, 4.627], [5.505, 9.321, 3.396], [10.424, 11.164, 1.171]], "P": [[3.846, 3.571, 9.349], [8.116, 4.073, 8.595], [11.368, 4.816, 1.356], [9.332, 10.631, 9.411], [2.195, 0.508, 6.97], [9.664, 0.937, 1.931], [10.065, 3.961, 6.494]], "Si": [[11.247, 9.852, 1.526], [6.692, 3.973, 4.05], [7.654, 10.939, 0.509], [4.783, 1.739, 7.218], [1.74, 9.923, 2.769], [9.152, 5.213, 11.244], [5.887, 1.12, 4.531], [11.085, 7.331, 11.403], [4.405, 8.68, 2.42], [0.184, 8.535, 8.928], [4.46, 5.891, 3.171], [3.777, 6.473, 6.206], [2.156, 3.856, 2.987], [11.261, 7.659, 6.107], [3.333, 0.906, 2.938], [6.644, 5.71, 6.551], [1.212, 4.977, 5.754], [8.45, 7.6, 4.784], [7.003, 9.963, 3.383], [3.686, 0.65, 9.433], [4.592, 10.913, 0.438], [2.131, 9.104, 6.849], [8.871, 5.293, 2.739]]}}, "run_times": ["melt and quench on the learned potential PET-MAD-S 1.6 (with VASP's single points, to correct its pressure), 6 runs (98 to 101 atoms): 6,813 to 8,346 s each on 4 vCPUs (AMD EPYC).", "r²SCAN+rVV10 relaxation in VASP, 6 runs (98 to 101 atoms): 512 to 1,119 s each on 16 vCPUs (AMD EPYC, Intel Xeon).", "r²SCAN response to a field in VASP, 4 runs (99 to 101 atoms): 1,194 to 1,606 s each on 16 vCPUs (AMD EPYC).", "r²SCAN response to a field in VASP (again, by damped steps, as the Born charges had missed their sum rule), 2 runs (101 atoms): 2,763 to 2,822 s each on 16 vCPUs (AMD EPYC).", "r²SCAN+rVV10 force constants in VASP, 4 runs (99 to 101 atoms): 405 to 553 s each on 16 vCPUs (AMD EPYC, Intel Xeon).", "r²SCAN+rVV10 elastic constants in VASP, 6 runs (98 to 101 atoms): 790 to 1,320 s each on 16 vCPUs (AMD EPYC, Intel Xeon).", "HSE06 levels in VASP, 4 runs (99 to 101 atoms): 185 to 266 s each on 16 vCPUs (AMD EPYC, Intel Xeon).", "r²SCAN optical spectrum in VASP, 4 runs (99 to 101 atoms): 364 to 805 s each on 16 vCPUs (AMD EPYC, Intel Xeon)."]}